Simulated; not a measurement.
{"formula": "Rb3Tm3NpS8", "space_group": "R-3m", "property": "band gap", "method": {"name": "HSE06, without phonons or spin–orbit coupling", "program": "Our DFT code (and our DFT code for the ground state's spin–orbit coupling)", "known_error": "We have no test on such magnets, and in our tests on four magnetic dioxides of actinides HSE06 missed the measured gap by 0.3 eV on average."}, "notes": ["The least direct gap is taken within one spin.", "Real 4f levels can lie within the gap, and absorb light below it.", "Spin–orbit coupling, which is left out, splits a partly filled f shell, and may change this gap markedly.", "Coordinates of k are in the reciprocal axes of the conventional cell.", "The remaining notes are on the crystal's structure and ground state.", "Tm is calculated as trivalent, with its 4f electrons held in the core, so their moment and levels are left out. Its PAW file is pslibrary's, regenerated with an added f projector that was set by agreement with VASP.", "Tm's empty 4f level may really lie below the conduction band, and narrow the gap.", "A partly filled 5f shell has several states in r²SCAN, and a calculation can end in one that is up to 0.1 eV per atom above the lowest, with another gap and another ranking of the magnetic orders.", "The ground state's moments on neptunium are the spins alone, without the orbital moments that spin–orbit coupling brings. The real moments on neptunium, and their order, may be quite different, or they may vanish.", "r²SCAN puts the filled 5f levels of neptunium too high and the empty ones too low, so the real gap may be much wider than r²SCAN's.", "r²SCAN+rVV10 can choose the wrong magnetic order, or give one to a crystal that really has none."], "caution": "Some of these results are doubtful; see the notes after them.", "structure": {"cell": {"a": 7.916, "c": 23.115}, "sites": [["Rb", "9d", 0.5, 0, 0.5], ["Tm", "9e", 0.5, 0, 0], ["Np", "3a", 0, 0, 0], ["S", "6c", 0, 0, 0.2704], ["S", "18h", 0.1666, 0.8334, 0.0628]], "relaxed_in": "r²SCAN+rVV10", "starting_structure": "a calculated one from the Alexandria database"}, "values": {"band_gap_eV": 2.85, "gap_type": "between opposite spins", "valence_top_at": "Γ", "conduction_bottom_at": "zone-boundary point k = (0, 0.5, 1)", "least_direct_gap_eV": 2.98, "least_direct_gap_at": "zone-boundary point k = (0, 0.5, 1)", "band_gap_with_spin_orbit_eV": null}, "ground_state": {"method": "r²SCAN+rVV10", "program": "Our DFT code, and our DFT code for spin–orbit coupling", "energy_above_hull_meV_per_atom": 1, "band_gap_eV": 1.35, "band_gap_with_spin_orbit_eV": 1.22, "magnetic_order_without_4f_moments": "ferromagnetic"}, "notes_on_the_results": {"notes": ["The valence top is in the minority spin, and the conduction bottom in the other.", "HSE06's state is the lower of two that were found with the d or f orbitals filled differently, by 7 meV per atom.", "HSE06 with spin–orbit coupling isn't set up here for magnets. The change that the coupling makes in r²SCAN+rVV10 would leave a gap of 2.72 eV, but what it does to this partly filled shell there needn't hold in HSE06.", "The remaining notes are on the crystal's structure and ground state.", "The earlier builds can't add it with PAW files that hold 4f electrons in the core. The runs started from the ground state's moments, but not from its filling of the f orbitals, and may have ended in another. The two runs' gaps are 1.29 eV with the coupling and 1.42 eV without it, and the gap that is given adds that change to the ground state's own. The run with the coupling was started afresh, and also from the state without it. The starts ended within 0.1 meV per atom of each other, and the first is given."]}, "run_times": {"this_property": ["Our DFT code, HSE06 single point with band energies, 2 runs (15 atoms, 3×3×3 k-mesh, bands at 6 k-points, spin-polarised): 11 to 16 min each on 16 vCPUs (Intel Xeon).", "Our DFT code, PBEsol+U single point, 2 runs (15 atoms, 9 k-points, spin-polarised): 23 to 51 s each on 4 vCPUs (Intel Xeon).", "Our DFT code, PBEsol+U search for the lowest filling of the orbitals (15 atoms, 9 k-points, spin-polarised, light settings): 93 s on 4 vCPUs (Intel Xeon).", "Together these used 7.2 vCPU-hours."]}}